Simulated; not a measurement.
{"formula": "K3BeCl5", "space_group": "I4/mcm", "property": "band gap", "method": {"name": "HSE06, without phonons or spin–orbit coupling, but for the values that name the coupling", "program": "dft"}, "notes": ["Coordinates of k are in the reciprocal axes of the conventional cell."], "values": {"band_gap_eV": 6.68, "gap_type": "indirect", "valence_top_at": "zone-boundary point k = (0, 0, 1)", "conduction_bottom_at": "Γ", "least_direct_gap_eV": 6.85, "least_direct_gap_at": "Γ", "band_gap_with_spin_orbit_eV": 6.68}, "structure": {"cell": {"a": 8.349, "c": 12.99}, "sites": [["K", "4a", 0, 0, 0.25], ["K", "8h", 0.1644, 0.6644, 0], ["Be", "4b", 0, 0.5, 0.25], ["Cl", "4c", 0, 0, 0], ["Cl", "16l", 0.1376, 0.6376, 0.3429]], "relaxed_in": "r²SCAN+rVV10", "starting_structure": "a calculated one from the Alexandria database"}, "ground_state": {"method": "r²SCAN+rVV10", "program": "dft", "energy_above_hull_meV_per_atom": 0, "band_gap_eV": 5.97, "magnetic_order": "none"}, "notes_on_the_results": {"notes": ["Spin–orbit coupling doesn't change the gap in r²SCAN on this structure, and so is taken not to change HSE06's."], "on_the_method": {"known_error": "In our tests on 19 halides to which it gave over 6 eV, HSE06 was 2 eV narrower than the measured gap on average."}}, "run_times": {"this_property": ["HSE06 single point with band energies (18 atoms, 16 k-points, bands at 3 k-points): 18 s on 16 vCPUs (Intel Xeon).", "r²SCAN single point, 2 runs (18 atoms): 7 s (3×3×3 k-mesh) and 11 s (5×5×5 k-mesh) on 4 vCPUs (AMD EPYC).", "r²SCAN single point with band energies (18 atoms, 3×3×3 k-mesh, bands at 37 k-points): 14 s on 16 vCPUs (Intel Xeon).", "r²SCAN single point with band energies, 2 runs (18 atoms, 3×3×3 k-mesh): 8 s (bands at 6 k-points) and 12 s (bands at 22 k-points) on 4 vCPUs (AMD EPYC).", "r²SCAN+SOC single point with band energies (18 atoms, 3×3×3 k-mesh, with a search for the band edges over many further k-points): 7 s on 16 vCPUs (AMD EPYC).", "Together these used 13 vCPU-minutes.", "Of these, the runs added for a study of the band edges with spin–orbit coupling (methods run: r²SCAN, r²SCAN+SOC) used 8.1 vCPU-minutes.", "A calculation may also rest on runs that weren't added for it."]}}